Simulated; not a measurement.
{"formula": "Cs3Pb2(CO3)3I", "space_group": "C2/m", "property": "band gap", "method": {"name": "HSE06, without phonons or spin–orbit coupling, but for the values that name the coupling", "program": "dft", "known_error": "In our tests on ten halides of Tl or Pb, HSE06 without spin–orbit coupling missed the measured gap by 0.3 eV on average, either way."}, "notes": ["The change that spin–orbit coupling makes to the gap is from HSE06 made self-consistent with it.", "HSE06's band edges weren't searched for again with the coupling, so its gap with that may really be narrower.", "In our tests on five halides of Tl or Pb, HSE06's gap with the coupling was 0.4 to 1.0 eV narrower than the measured one.", "Coordinates of k are in the reciprocal axes of the conventional cell."], "caution": "The crystal's structure or ground state is in some doubt; see the notes after the results.", "values": {"band_gap_eV": 4.38, "gap_type": "indirect", "valence_top_at": "zone-boundary point k = (0.5, 0.5, 0)", "conduction_bottom_at": "zone-boundary point k = (1, 0, 0)", "least_direct_gap_eV": 4.58, "least_direct_gap_at": "zone-boundary point k = (1, 0, 0)", "band_gap_with_spin_orbit_eV": 3.98, "least_direct_gap_with_spin_orbit_eV": 4.11}, "structure": {"cell": {"a": 24.953, "b": 5.428, "c": 12.909, "beta": 114.35}, "sites": [["Cs", "4i", 0.0178, 0, 0.1978], ["Cs", "4i", 0.207, 0, 0.8393], ["Cs", "4i", 0.2227, 0, 0.3576], ["Pb", "4i", 0.3956, 0, 0.9621], ["Pb", "4i", 0.4036, 0, 0.5231], ["C", "4i", 0.1458, 0, 0.5417], ["C", "4i", 0.1504, 0, 0.0471], ["C", "4i", 0.362, 0, 0.7121], ["O", "4i", 0.1024, 0, 0.062], ["O", "4i", 0.104, 0, 0.4414], ["O", "4i", 0.3312, 0, 0.7722], ["O", "4i", 0.3336, 0, 0.6028], ["O", "4i", 0.418, 0, 0.7595], ["O", "8j", 0.1669, 0.2055, 0.5927], ["O", "8j", 0.1746, 0.2052, 0.0392], ["I", "4i", 0.4234, 0, 0.2594]], "relaxed_in": "r²SCAN", "starting_structure": "a calculated one from the Materials Cloud three-dimensional crystals database, as copied in the data set Massive Atomic Diversity"}, "ground_state": {"method": "r²SCAN", "program": "dft", "energy_above_hull_meV_per_atom": 0, "band_gap_eV": 3.84, "band_gap_with_spin_orbit_eV": 3.44, "magnetic_order": "none"}, "notes_on_the_results": {"notes": ["The remaining notes are on the crystal's structure and ground state.", "The ground state's band edges weren't searched for again with spin–orbit coupling, so its gap with that may be too wide."]}, "run_times": {"this_property": ["HSE06 single point with band energies, 2 runs (36 atoms): 30 s (9 k-points, bands at 2 k-points) and 35 s (10 k-points, bands at 4 k-points) on 32 vCPUs (AMD EPYC).", "HSE06+SOC single point with band energies (36 atoms, 9 k-points, bands at 2 k-points): 2.2 min on 32 vCPUs (AMD EPYC).", "Together these used 1.8 vCPU-hours."]}}